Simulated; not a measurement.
{"formula": "NbNi3", "space_group": "Pmmn", "property": "relaxed structure and ground state", "method": {"name": "PBE0", "program": "dft", "in_general": "The crystal is relaxed with density functional theory in a plane-wave PAW code, using PBE0, a hybrid functional with a quarter of exact exchange, with spin. DFT starts from a learned potential's guess (PET-MAD or PET-OMat) where that lies near the starting structure, and from the starting structure too where the guess goes far. A few collinear magnetic orders are tried wherever a moment survives, and the relaxation keeps the starting symmetry unless such an order lowers it. All this is at 0 K, for perfectly ordered crystals, without zero-point energy, spin–orbit coupling, a Hubbard U or long-range dispersion forces. Here r²SCAN relaxes each crystal first and searches its magnetic orders. PBE0 then relaxes it again on a coarser k-mesh, and its energy is corrected to the usual mesh by the change that r²SCAN shows between the two. In HSE06, where we tested it, that leaves an error of about 2 meV per atom in an insulator, and up to 20 in a metal. Where both functionals give a crystal no moments and a gap of over 0.15 eV, and r²SCAN shows that the coarser mesh displaces its structure, that is corrected in the same way.", "caveats": ["Elemental Ni's magnetic order and energy are in doubt, since its d orbitals have several states. In our tests in HSE06, a ferromagnet of lower symmetry lay 0.05 eV per atom below the cubic one that was compared."]}, "notes": ["PBE0 began from r²SCAN's result, and ran on a coarser k-mesh. Its energy is corrected to the usual mesh by the change that r²SCAN shows between the two, which in a metal leaves it uncertain by 5 to 20 meV per atom.", "Elemental Ni's magnetic order and energy are in doubt, since its d orbitals have several states. In our tests in HSE06, a ferromagnet of lower symmetry lay 0.05 eV per atom below the cubic one that was compared."], "values": {"volume_Å3_per_atom": 11.93, "density_g_per_cm3": 9.36, "formation_energy_eV_per_atom": -0.233, "band_gap_eV": 0.0, "magnetic_order": "none"}, "structure": {"origin_choice": 2, "cell": {"a": 4.219, "b": 5.025, "c": 4.502}, "sites": [["Nb", "2a", 0.25, 0.25, 0.1507], ["Ni", "2b", 0.25, 0.75, 0.1779], ["Ni", "4e", 0.25, 0.0006, 0.6595]], "relaxed_in": "PBE0", "starting_structure": "a measured one from the Crystallography Open Database", "before_relaxation": {"space_group": "Pmmn", "origin_choice": 2, "cell": {"a": 4.25, "b": 5.11, "c": 4.54}, "sites": [["Nb", "2a", 0.25, 0.25, 0.167], ["Ni", "2b", 0.25, 0.75, 0.167], ["Ni", "4e", 0.25, 0, 0.667]]}}, "measured": ["Measured at an unlisted temperature: a = 4.250 Å, b = 5.110 Å and c = 4.540 Å (Zhurnal Neorganicheskoi Khimii 3, 1626, 1958; COD 1522733). The relaxed volume is 3.2% smaller. In the measured cell, the relaxed fractional coordinates put every atom within 0.08 Å of its measured place."], "notes_on_the_results": {"notes": ["Relaxed NbNi₃: space group Pmmn, 8 atoms in the primitive cell, 11.93 Å³ per atom, 9.36 g/cm³", "Neighbours: Nb has 12 Ni at 2.52 to 2.61 Å [anticuboctahedron]. Ni1 has 8 Ni (2 at 2.51, 4 at 2.56 and 2 at 2.65 Å) and 4 Nb (2 at 2.52 and 2 at 2.58 Å) [anticuboctahedron]. Ni2 has 8 Ni at 2.51 to 2.65 Å and 4 Nb (1 at 2.54, 2 at 2.60 and 1 at 2.61 Å) [anticuboctahedron]. The shortest Nb–Nb distance is 3.55 Å.", "Formation energy: −0.233 eV per atom, from bcc Nb (space group Im-3m) and fcc Ni (space group Fm-3m, antiferromagnetic in the lowest state that our search found in PBE0, unlike the real metal).", "Magnetism: no moments. No lower state with moments came from a search in r²SCAN, or from a start with high spins in PBE0.", "r²SCAN had relaxed the crystal to 12.04 Å³ per atom.", "Band gap (PBE0): none, so it is a metal."]}, "run_times": {"this_calculation": ["r²SCAN single point, 13 runs (8 atoms): from 9 s (128 k-points) to 28 s (896 k-points) on 4 vCPUs, summing to 4.0 min.", "r²SCAN single point (16 atoms, 168 k-points, spin-polarised, light settings): 9 s on 16 vCPUs (AMD EPYC).", "r²SCAN relaxation, 2 runs (8 atoms): 6 s (420 k-points, 5 steps) and 10 s (896 k-points, 4 steps) on 16 vCPUs (AMD EPYC).", "PBE0 single point, 3 runs (8 atoms, 128 k-points): from 46 s to 3.4 min (spin-polarised) on 16 vCPUs (AMD EPYC), summing to 7.0 min.", "PBE0 relaxation (8 atoms, 128 k-points, 5 steps): 3.2 min on 16 vCPUs (AMD EPYC).", "Together these used 3.1 vCPU-hours."]}}